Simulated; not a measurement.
{"formula": "La4Al2O9", "space_group": "P2_1/c", "property": "elastic stiffness", "method": {"name": "r²SCAN, from the stresses under strains of about 1% with the atoms relaxed, at 0 K", "program": "dft", "known_error": "In our tests of r²SCAN on semiconductors and insulators without moments, the bulk modulus was typically 6% from the measured one (167 crystals), and the shear modulus 4%, mostly too high (57)."}, "notes": ["The constants are the independent ones, in Voigt's notation, with x along a and y in the plane of a and b.", "The first three moduli are a polycrystal's, as Hill's means of Reuss's and Voigt's bounds, and they give the sound speeds and the Debye temperature. The hydrostatic bulk modulus is a single crystal's, in the limit of zero pressure. The minimum conductivity is Cahill's estimate of what vibrations alone would carry in the same solid fully disordered, at high temperature, and isn't the crystal's.", "An elastically stable crystal can still have unstable vibrations.", "The remaining notes are on the crystal's structure and ground state.", "The gap in r²SCAN is typically 20 to 30% too narrow, by our tests."], "values": {"bulk_modulus_GPa": 118, "shear_modulus_GPa": 55.8, "young_modulus_GPa": 145, "poisson_ratio": 0.3, "elastically_stable": true, "elastic_constants_GPa": {"C11": 206, "C12": 92.1, "C13": 78.0, "C22": 203, "C23": 82.7, "C33": 161, "C44": 59.6, "C55": 52.2, "C66": 62.9, "C15": 3.6, "C25": -1.4, "C35": 1.6, "C46": 1.0}, "density_g_per_cm3": 5.28, "hydrostatic_bulk_modulus_GPa": 117, "bulk_modulus_bounds_GPa": [117, 120], "shear_modulus_bounds_GPa": [55.4, 56.1], "universal_anisotropy_index": 0.09, "bulk_over_shear_modulus": 2.12, "young_moduli_along_x_y_z_GPa": [151, 145, 118], "linear_compressibilities_along_x_y_z_per_TPa": [2.37, 2.26, 3.9], "longitudinal_sound_speed_km_per_s": 6.05, "transverse_sound_speed_km_per_s": 3.25, "mean_sound_speed_km_per_s": 3.63, "debye_temperature_K": 431, "minimum_lattice_thermal_conductivity_W_per_m_K": 1.1}, "structure": {"cell": {"a": 7.946, "b": 11.087, "c": 11.449, "beta": 109.82}, "sites": [["La", "4e", 0.0246, 0.0943, 0.2922], ["La", "4e", 0.1667, 0.6256, 0.5737], ["La", "4e", 0.3369, 0.1262, 0.9173], ["La", "4e", 0.4721, 0.5811, 0.188], ["Al", "4e", 0.1503, 0.1937, 0.6229], ["Al", "4e", 0.2721, 0.6957, 0.8689], ["O", "4e", 0.0633, 0.7392, 0.8778], ["O", "4e", 0.0703, 0.0079, 0.8981], ["O", "4e", 0.1374, 0.2284, 0.4708], ["O", "4e", 0.2029, 0.0445, 0.6748], ["O", "4e", 0.2694, 0.7172, 0.2388], ["O", "4e", 0.281, 0.2156, 0.2471], ["O", "4e", 0.279, 0.5443, 0.8268], ["O", "4e", 0.4146, 0.7336, 0.0172], ["O", "4e", 0.4252, 0, 0.1064]], "relaxed_in": "r²SCAN", "starting_structure": "a calculated one from the Materials Project"}, "ground_state": {"method": "r²SCAN", "program": "dft", "energy_above_hull_meV_per_atom": 12, "magnetic_order": "none"}, "run_times": {"this_property": ["r²SCAN relaxation in a fixed cell for the elastic constants, 9 runs (60 atoms, 24 k-points): from 39 s (3 steps) to 94 s (5 steps) on 16 vCPUs (AMD EPYC), summing to 11 min."]}}